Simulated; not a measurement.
{"formula": "Sm(IO3)3", "space_group": "P2_1/c", "property": "point defect", "of": {"defect": "interstitial Li"}, "method": {"name": "HSE06 supercell at one k-point, with the atoms held where r²SCAN left them after a search in PBEsol, and corrected for its size", "program": "VASP 6.6.1, with our DFT code for the band gap and the permittivities, and pydefect 0.10.1 for the correction"}, "notes": ["Charges from +1 to −1 were calculated, in a supercell of 104 atoms whose images lie 11.2 Å apart. There, at one mean-value k-point, away from Γ, VASP relaxed seven defect structures with PBEsol, and then, with r²SCAN, the best at each charge that the defect held. A relaxation stops, often at its first step in the second functional, once it is predicted to gain under 4 meV more in the first or 8 meV in the second, and that gain is counted. One that runs out of steps may have up to 50 meV left. The size correction (after Kumagai and Oba) uses a static permittivity of 7.9 to 9.7 by axis.", "Only its likeliest places were calculated, so a lower one may have been missed. Only the nearest neighbours are listed, so longer bonds may be left out.", "The remaining notes are on the crystal's structure and ground state.", "Sm is calculated as trivalent, with its 4f electrons held in the core, so their moment and levels are left out. Its PAW file is pslibrary's, regenerated with an added f projector that was set by agreement with VASP.", "Sm's empty 4f level may really lie below the conduction band, and narrow the gap.", "The gap in r²SCAN is usually too narrow, unless a real 4f level lies inside it.", "The ground state's values with spin–orbit coupling are our DFT code's without it, plus the changes that VASP finds in r²SCAN, since our DFT code can't add it with our PAW files that hold 4f electrons in the core."], "caution": "Some of these results are doubtful; see the notes after them.", "values": {"host_band_gap_eV": 4.99, "stable_charges": [1], "further_charges_may_be_stable": true, "transition_levels": []}, "structure": {"cell": {"a": 7.205, "b": 8.596, "c": 13.499, "beta": 99.6}, "sites": [["Sm", "4e", 0.1736, 0.2433, 0.1444], ["I", "4e", 0.1692, 0.7061, 0.112], ["I", "4e", 0.2681, 0.0223, 0.8904], ["I", "4e", 0.3282, 0.544, 0.8578], ["O", "4e", 0.0224, 0.5232, 0.3873], ["O", "4e", 0.0283, 0.1691, 0.4864], ["O", "4e", 0.1478, 0.6919, 0.825], ["O", "4e", 0.1586, 0.5274, 0.1824], ["O", "4e", 0.233, 0.2086, 0.8256], ["O", "4e", 0.3207, 0.0792, 0.0205], ["O", "4e", 0.338, 0.0285, 0.2327], ["O", "4e", 0.3627, 0.6641, 0.0466], ["O", "4e", 0.4745, 0.1727, 0.6354]], "relaxed_in": "r²SCAN", "starting_structure": "a calculated one from the Materials Project"}, "ground_state": {"method": "r²SCAN", "program": "our DFT code", "energy_above_hull_meV_per_atom": 6, "magnetic_order_without_4f_moments": "none"}, "notes_on_the_results": {"notes": ["VASP then ran HSE06 on three of the defect's structures and on the perfect cell, with the atoms held. Those are the states that were stable in r²SCAN or might become so, and the hybrid hasn't tested any other charge. The valence-band top is the perfect cell's highest level, moved by r²SCAN's step from its k-point to the true top, and the gap of 5.0 eV is HSE06's by our DFT code. These values leave out spin–orbit coupling, which narrows the ground state's gap by 0.04 eV. The 4f electrons of Sm are held in the core, so any band edge, level or trapping that they would bring is left out.", "The study in r²SCAN has these doubts. A charge more negative than 0 would be unusual for this defect, and isn't counted. Whether a charge more negative than +1 is stable isn't known, since that turns on an energy that this method can't give. The hybrid ran only on its structures, so a level beside a charge of −1 isn't settled here either.", "As the Fermi level rises through the gap, the defect's charge seems to go from +1 to −1. (+1/−1) isn't settled, and came out 3.60 eV above the valence-band top and 1.39 eV below the conduction-band bottom. It takes more than one electron at once (negative U), and there the charge 0 lies 0.57 eV higher.", "Counting from the valence-band top, the study from r²SCAN's energies, in the same gap, has (+1/−1) at 3.55 eV. Not all of that study's levels are settled.", "At a charge of +1, it has 5 O at 1.92 to 2.18 Å. At a charge of −1, it has 4 O at 1.96 to 2.06 Å, and one O atom has moved 1.6 Å off its site.", "At a charge of −1 the defect has more electrons than its kind usually holds. The extra electrons may be trapped on the host's atoms beside it, and no run shows whether they would be lower if trapped far away.", "HSE06 often makes so wide a gap too narrow, by a few tenths of an eV or, in the widest, by over 2 eV, so levels may lie further from one edge or both than is given, and one just inside the true gap may be missed.", "The remaining notes are on the crystal's structure and ground state.", "The crystal lies 6 meV per atom above another structure of this formula, one built by analogy with a form of PrI₃O₉, in space group P2_1/c too but with its atoms arranged differently."], "on_the_method": {"known_error": "This sort of defect wasn't checked systematically, but donors' levels deeper than 0.1 eV were 0.3 eV from measured ones on average, and anion vacancies' 0.5 eV."}}, "run_times": {"this_property": ["Our DFT code, r²SCAN single point (52 atoms, 18 k-points): 10 s on 16 vCPUs (AMD EPYC).", "Our DFT code, HSE06 single point with band energies (52 atoms, 8 k-points, bands at 1 k-point): 6.9 min on 32 vCPUs (Intel Xeon).", "Our DFT code, r²SCAN single point with band energies (52 atoms, 24 k-points, bands at 4 k-points): 12 s on 16 vCPUs (AMD EPYC).", "Our DFT code, r²SCAN DFPT Γ-point phonons, permittivity and Born charges with their ground state (52 atoms, 18 k-points): 83 min on 16 vCPUs (AMD EPYC).", "pydefect, finite-size charge corrections, 9 runs: 1 to 3 s each on 4 vCPUs, summing to 20 s.", "Its runs, timed or not, include those on the perfect crystal, and the semilocal search for the defect's structures."]}}